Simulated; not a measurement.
{"formula": "FrBCl4", "space_group": "Pmn2_1", "property": "electric field gradients and quadrupole couplings", "method": {"name": "r²SCAN+rVV10", "program": "dft", "known_error": "In our tests on 74 crystals, 83 quadrupole couplings of various elements lay typically 10% from the measured ones, and within 25% four times in five, though small ones can be far off."}, "notes": ["The gradients are for atoms at rest. Vzz is the tensor's principal value of largest size. A coupling is the size of eQVzz/h, for the isotope's tabulated quadrupole moment Q (Stone, IAEA, INDC(NDS)-0833, 2021). A site's number counts its element's sites in the structure's order.", "We haven't compared a gradient at Fr with measurement, so the known error doesn't cover it.", "The values leave out spin–orbit coupling.", "The remaining notes are on the crystal's structure and ground state.", "Nearly all the compounds of Fr from which the hull is built are copies of like elements' compounds, so a missing competing phase is likelier than usual.", "The gap of a halide in r²SCAN+rVV10 is typically 25 to 35% too narrow, by our tests."], "caution": "Some of these results are doubtful; see the notes after them.", "structure": {"cell": {"a": 9.115, "b": 5.792, "c": 7.032}, "sites": [["Fr", "2a", 0, 0.1188, 0], ["B", "2a", 0, 0.7419, 0.4541], ["Cl", "2a", 0, 0.0612, 0.4871], ["Cl", "2a", 0, 0.6101, 0.6948], ["Cl", "4b", 0.1644, 0.6502, 0.3165]], "relaxed_in": "r²SCAN+rVV10", "starting_structure": "a guess, made by putting other elements into another crystal's structure, with its cell estimated from like compounds, by learned potentials and a fit to DFT's volumes"}, "values": {"sites": {"Fr": {"Vzz_1e21_V_per_m2": -11.5, "asymmetry": 0.0}, "B": {"Vzz_1e21_V_per_m2": 0.045, "asymmetry": 0.99, "isotope": "11B", "quadrupole_coupling_size_MHz": 0.044, "highest_NQR_line_MHz": 0.025}, "Cl1": {"Vzz_1e21_V_per_m2": 21.2, "asymmetry": 0.02, "Vzz_axis": "towards a neighbouring B", "isotope": "35Cl", "quadrupole_coupling_size_MHz": 41.9, "highest_NQR_line_MHz": 20.9}, "Cl2": {"Vzz_1e21_V_per_m2": 22.1, "asymmetry": 0.03, "Vzz_axis": "towards a neighbouring B", "isotope": "35Cl", "quadrupole_coupling_size_MHz": 43.6, "highest_NQR_line_MHz": 21.8}, "Cl3": {"Vzz_1e21_V_per_m2": 21.3, "asymmetry": 0.01, "Vzz_axis": "towards a neighbouring B", "isotope": "35Cl", "quadrupole_coupling_size_MHz": 42.0, "highest_NQR_line_MHz": 21.0}}}, "ground_state": {"method": "r²SCAN+rVV10", "program": "dft", "energy_above_hull_meV_per_atom": 0, "magnetic_order": "none"}, "notes_on_the_results": {"notes": ["By Löwdin's projections, Cl1's p orbital along the axis of Vzz holds 1.49 electrons, and the two across it 1.92 each on average; Cl2's p orbital along the axis of Vzz holds 1.50 electrons, and the two across it 1.92 each on average; Cl3's p orbital along the axis of Vzz holds 1.49 electrons, and the two across it 1.92 each on average. These counts move charge from anions to cations, so they compare only between sites with like neighbours, and to about 0.03 electron. In our tests such counts followed large changes of a gradient, but not always those of about 10%.", "Where the asymmetry is near 1, Vzz's sign and axis say little."]}, "run_times": {"this_property": ["r²SCAN+rVV10 single point with electric field gradients (12 atoms, 96 k-points): 76 s on 4 vCPUs (Intel Xeon).", "r²SCAN+rVV10 single point (12 atoms, 96 k-points): 99 s on 4 vCPUs (Intel Xeon).", "Together these used 12 vCPU-minutes."]}}